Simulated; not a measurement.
{"series": "Ions by the loss of Cl from HfCl2(NMe2)ₙ, in the gas", "what_changes": "the number of NMe2 ligands, n", "about": "These values are gathered from the members' own records, and the series may have further members that aren't given here. A pair of members is compared in the methods that have both. The methods disagree on it if two put it in opposite orders, each by more than any stated margin, and it's otherwise too close to tell if one is within that margin. Signs are counted likewise. A percentage is null where the mean size is within the margin. Agreement between methods doesn't show that they're right.", "quantities": [{"quantity": "the threshold at 0 K of dissociative attachment, with the electron on what is lost, in eV", "methods_and_checks": ["A threshold is the least energy that an electron has to bring for the parts at rest, with no barrier or resonance calculated, and a negative one means that the step gives out energy. Single points in PySCF, in a triple-zeta basis with diffuse functions (quadruple zeta for CCSD(T)), on ωB97X-D3(BJ) structures, with a shared spin–orbit shift and, unless the value is vertical, zero-point energy. A member may never have been made. Each ion has the lowest form that any start reached. Other isomers weren't searched for, and may lie lower. Thresholds of attachment aren't checked against measurements."], "members": [{"member": "e⁻ + HfCl2 → HfCl + Cl⁻", "note": "In the reference determinant of CCSD(T), HfCl2 is a mixture of spins (⟨S²⟩ is 0.51, against 0.00 for a pure singlet), which makes CCSD(T) and B2GP-PLYP-D3(BJ) less sure. In the reference determinant of B2GP-PLYP-D3(BJ), HfCl is a mixture of spins (⟨S²⟩ is 0.90, against 0.75 for a pure doublet), which makes B2GP-PLYP-D3(BJ) less sure.", "ωB97M-V": 1.67, "PBE0-D3(BJ)": 1.73, "r²SCAN-D4": 1.83, "B2GP-PLYP-D3(BJ)": 1.73, "CCSD(T)": 1.63}, {"member": "e⁻ + HfCl2(NMe2) → HfCl(NMe2) + Cl⁻", "ωB97M-V": 1.58, "PBE0-D3(BJ)": 1.83, "r²SCAN-D4": 1.92, "B2GP-PLYP-D3(BJ)": 1.71, "CCSD(T)": 1.56}, {"member": "e⁻ + HfCl2(NMe2)2 → HfCl(NMe2)2 + Cl⁻", "ωB97M-V": 1.94, "PBE0-D3(BJ)": 1.89, "r²SCAN-D4": 1.89, "B2GP-PLYP-D3(BJ)": 2.02}], "agreement": {"margin": 0.05, "all methods": {"on_each_member's_sign": {"agree": 3, "disagree": 0}, "on_each_pair's_order": {"agree": 1, "disagree": 1, "too_close_to_tell": 1}}, "PBE0-D3(BJ) against ωB97M-V": {"on_each_member's_sign": {"agree": 3, "disagree": 0}, "on_each_pair's_order": {"agree": 2, "disagree": 1}, "mean_difference": 0.0867, "mean_absolute_difference_as_percent_of_the_mean_size": 6.9, "mean_absolute_difference_in_changes_between_members_as_percent_of_their_mean_size": 83.3}, "r²SCAN-D4 against ωB97M-V": {"on_each_member's_sign": {"agree": 3, "disagree": 0}, "on_each_pair's_order": {"agree": 1, "disagree": 1, "too_close_to_tell": 1}, "mean_difference": 0.15, "mean_absolute_difference_as_percent_of_the_mean_size": 10.6, "mean_absolute_difference_in_changes_between_members_as_percent_of_their_mean_size": 108.3}, "B2GP-PLYP-D3(BJ) against ωB97M-V": {"on_each_member's_sign": {"agree": 3, "disagree": 0}, "on_each_pair's_order": {"agree": 2, "disagree": 0, "too_close_to_tell": 1}, "mean_difference": 0.09, "mean_absolute_difference_as_percent_of_the_mean_size": 5.2, "mean_absolute_difference_in_changes_between_members_as_percent_of_their_mean_size": 19.4}, "CCSD(T) against ωB97M-V": {"on_each_member's_sign": {"agree": 2, "disagree": 0}, "on_each_pair's_order": {"agree": 1, "disagree": 0}, "mean_difference": -0.03, "mean_absolute_difference_as_percent_of_the_mean_size": 1.8, "mean_absolute_difference_in_changes_between_members_as_percent_of_their_mean_size": 22.2}}}, {"quantity": "the threshold at 0 K of dissociative ionisation, in eV", "methods_and_checks": ["A threshold is the least energy that an electron has to bring for the parts at rest, with no barrier or resonance calculated, and a negative one means that the step gives out energy. Single points in PySCF, in a triple-zeta basis with diffuse functions (quadruple zeta for CCSD(T)), on ωB97X-D3(BJ) structures, with a shared spin–orbit shift and, unless the value is vertical, zero-point energy. A member may never have been made. Each ion has the lowest form that any start reached. Other isomers weren't searched for, and may lie lower. The check that follows covers only the members that are marked as within it. On 16 measured thresholds of dissociative ionisation (of halomethanes, three hydrides and three carbonyls), ωB97M-V is off by a mean of 0.25 eV (2.1%), which passes the limit of 3% that was set beforehand, as do its trends."], "members": [{"member": "e⁻ + HfCl2 → HfCl⁺ + Cl + 2 e⁻", "note": "In the reference determinant of CCSD(T), HfCl2 is a mixture of spins (⟨S²⟩ is 0.51, against 0.00 for a pure singlet), which makes CCSD(T) and B2GP-PLYP-D3(BJ) less sure. In ωB97M-V, HfCl⁺ is a mixture of spins (⟨S²⟩ is 0.39, against 0.00 for a pure singlet), and no energy is corrected for that.", "ωB97M-V": 12.24, "PBE0-D3(BJ)": 12.17, "r²SCAN-D4": 12.23, "B2GP-PLYP-D3(BJ)": 12.21, "CCSD(T)": 12.23}, {"member": "e⁻ + HfCl2(NMe2) → HfCl(NMe2)⁺ + Cl + 2 e⁻", "ωB97M-V": 11.81, "PBE0-D3(BJ)": 11.7, "r²SCAN-D4": 11.83, "B2GP-PLYP-D3(BJ)": 11.7, "CCSD(T)": 11.79}, {"member": "e⁻ + HfCl2(NMe2)2 → HfCl(NMe2)2⁺ + Cl + 2 e⁻", "ωB97M-V": 11.49, "PBE0-D3(BJ)": 11.38, "r²SCAN-D4": 11.45, "B2GP-PLYP-D3(BJ)": 11.44}], "agreement": {"margin": 0.05, "all methods": {"on_each_member's_sign": {"agree": 3, "disagree": 0}, "on_each_pair's_order": {"agree": 3, "disagree": 0}}, "PBE0-D3(BJ) against ωB97M-V": {"on_each_member's_sign": {"agree": 3, "disagree": 0}, "on_each_pair's_order": {"agree": 3, "disagree": 0}, "mean_difference": -0.0967, "mean_absolute_difference_as_percent_of_the_mean_size": 0.8, "mean_absolute_difference_in_changes_between_members_as_percent_of_their_mean_size": 5.3}, "r²SCAN-D4 against ωB97M-V": {"on_each_member's_sign": {"agree": 3, "disagree": 0}, "on_each_pair's_order": {"agree": 3, "disagree": 0}, "mean_difference": -0.01, "mean_absolute_difference_as_percent_of_the_mean_size": 0.2, "mean_absolute_difference_in_changes_between_members_as_percent_of_their_mean_size": 8.0}, "B2GP-PLYP-D3(BJ) against ωB97M-V": {"on_each_member's_sign": {"agree": 3, "disagree": 0}, "on_each_pair's_order": {"agree": 3, "disagree": 0}, "mean_difference": -0.0633, "mean_absolute_difference_as_percent_of_the_mean_size": 0.5, "mean_absolute_difference_in_changes_between_members_as_percent_of_their_mean_size": 10.7}, "CCSD(T) against ωB97M-V": {"on_each_member's_sign": {"agree": 2, "disagree": 0}, "on_each_pair's_order": {"agree": 1, "disagree": 0}, "mean_difference": -0.015, "mean_absolute_difference_as_percent_of_the_mean_size": 0.1, "mean_absolute_difference_in_changes_between_members_as_percent_of_their_mean_size": 2.3}}}, {"quantity": "the threshold at 0 K of dissociative attachment, with the electron on what remains, in eV", "methods_and_checks": ["A threshold is the least energy that an electron has to bring for the parts at rest, with no barrier or resonance calculated, and a negative one means that the step gives out energy. Single points in PySCF, in a triple-zeta basis with diffuse functions (quadruple zeta for CCSD(T)), on ωB97X-D3(BJ) structures, with a shared spin–orbit shift and, unless the value is vertical, zero-point energy. A member may never have been made. Each ion has the lowest form that any start reached. Other isomers weren't searched for, and may lie lower. Thresholds of attachment aren't checked against measurements."], "members": [{"member": "e⁻ + HfCl2 → HfCl⁻ + Cl", "note": "In the reference determinant of CCSD(T), HfCl2 is a mixture of spins (⟨S²⟩ is 0.51, against 0.00 for a pure singlet), which makes CCSD(T) and B2GP-PLYP-D3(BJ) less sure.", "ωB97M-V": 4.93, "PBE0-D3(BJ)": 4.74, "r²SCAN-D4": 4.8, "B2GP-PLYP-D3(BJ)": 4.88, "CCSD(T)": 4.78}, {"member": "e⁻ + HfCl2(NMe2) → HfCl(NMe2)⁻ + Cl", "ωB97M-V": 4.61, "PBE0-D3(BJ)": 4.7, "r²SCAN-D4": 4.89, "B2GP-PLYP-D3(BJ)": 4.65, "CCSD(T)": 4.53}, {"member": "e⁻ + HfCl2(NMe2)2 → HfCl(NMe2)2⁻ + Cl", "ωB97M-V": 5.07, "PBE0-D3(BJ)": 5.05, "r²SCAN-D4": 5.16, "B2GP-PLYP-D3(BJ)": 5.05}], "agreement": {"margin": 0.05, "all methods": {"on_each_member's_sign": {"agree": 3, "disagree": 0}, "on_each_pair's_order": {"agree": 2, "disagree": 1}}, "PBE0-D3(BJ) against ωB97M-V": {"on_each_member's_sign": {"agree": 3, "disagree": 0}, "on_each_pair's_order": {"agree": 2, "disagree": 0, "too_close_to_tell": 1}, "mean_difference": -0.04, "mean_absolute_difference_as_percent_of_the_mean_size": 2.1, "mean_absolute_difference_in_changes_between_members_as_percent_of_their_mean_size": 60.9}, "r²SCAN-D4 against ωB97M-V": {"on_each_member's_sign": {"agree": 3, "disagree": 0}, "on_each_pair's_order": {"agree": 2, "disagree": 1}, "mean_difference": 0.08, "mean_absolute_difference_as_percent_of_the_mean_size": 3.4, "mean_absolute_difference_in_changes_between_members_as_percent_of_their_mean_size": 89.1}, "B2GP-PLYP-D3(BJ) against ωB97M-V": {"on_each_member's_sign": {"agree": 3, "disagree": 0}, "on_each_pair's_order": {"agree": 3, "disagree": 0}, "mean_difference": -0.01, "mean_absolute_difference_as_percent_of_the_mean_size": 0.8, "mean_absolute_difference_in_changes_between_members_as_percent_of_their_mean_size": 19.6}, "CCSD(T) against ωB97M-V": {"on_each_member's_sign": {"agree": 2, "disagree": 0}, "on_each_pair's_order": {"agree": 1, "disagree": 0}, "mean_difference": -0.115, "mean_absolute_difference_as_percent_of_the_mean_size": 2.4, "mean_absolute_difference_in_changes_between_members_as_percent_of_their_mean_size": 21.9}}}]}